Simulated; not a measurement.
{"formula": "Ba2BiGa11O20", "space_group": "Cm", "property": "spin–orbit splittings at the band edges", "method": {"name": "r²SCAN with spin–orbit coupling", "program": "dft", "known_error": "In our tests on 11 semiconductors with no atom heavier than tellurium, r²SCAN's split-off energies were typically 5% under the measured ones (in Carrier and Wei, arXiv:cond-mat/0403409), while its gaps are usually too narrow, and its spin splittings have had only one test against measurement (Sakano et al., arXiv:1205.3005)."}, "notes": ["The bands, and so the gap, were made self-consistent with spin–orbit coupling, with no atom moved.", "Coordinates of k are in the reciprocal axes of the conventional cell.", "The remaining notes are on the crystal's structure and ground state.", "With spin–orbit coupling a gap in r²SCAN is usually too narrow, so it needn't be nearer the real one than the gap without."], "caution": "The crystal's structure or ground state is in some doubt; see the notes after the results.", "values": {"r²SCAN_gap_without_the_coupling_eV": 3.88, "r²SCAN_gap_with_the_coupling_eV": 3.62, "valence_top_at": "near k = (0.06, 0.17, −0.06)", "conduction_bottom_at": "near k = (0, 0.33, 0)", "valence_spin_splitting_meV": 9, "valence_spin_splitting_coefficient_α_eV_Å": 0.06, "conduction_spin_splitting_meV": 190, "conduction_spin_splitting_coefficient_α_eV_Å": 1.3}, "structure": {"cell": {"a": 15.676, "b": 11.733, "c": 5.117, "beta": 107.85}, "sites": [["Ba", "2a", -0.0015, 0, 0.0011], ["Ba", "2a", 0.2834, 0, 0.2497], ["Bi", "2a", 0.5721, 0, 0.6079], ["Ga", "2a", 0.7787, 0, 0.2637], ["Ga", "4b", 0.1376, 0.1376, 0.5957], ["Ga", "4b", 0.1493, 0.287, 0.0948], ["Ga", "4b", 0.2831, 0.3648, 0.7538], ["Ga", "4b", 0.4202, 0.2889, 0.4097], ["Ga", "4b", 0.4309, 0.1378, 0.9078], ["O", "2a", 0.1896, 0, 0.7205], ["O", "2a", 0.3872, 0, 0.7642], ["O", "2a", 0.7068, 0, 0.8669], ["O", "2a", 0.8423, 0, 0.6499], ["O", "4b", 0.0211, 0.133, 0.5879], ["O", "4b", 0.0479, 0.3679, 0.8837], ["O", "4b", 0.138, 0.1471, 0.2362], ["O", "4b", 0.2039, 0.2492, 0.8313], ["O", "4b", 0.2044, 0.3822, 0.3748], ["O", "4b", 0.3492, 0.3821, 0.1419], ["O", "4b", 0.3672, 0.2525, 0.6812], ["O", "4b", 0.4325, 0.1481, 0.2639]], "relaxed_in": "r²SCAN", "starting_structure": "a calculated one from the Materials Project"}, "ground_state": {"method": "r²SCAN", "program": "dft", "energy_above_hull_meV_per_atom": 7, "magnetic_order": "none"}, "notes_on_the_results": {"notes": ["Without the coupling, neither edge is a threefold level that lies clear of the other bands, so no split-off energy is given.", "Spins at the valence edge: the band's two branches lie 8.6 meV apart. The edge lies 0.112 Å⁻¹ from Γ, where time reversal makes them meet, and 5.6 meV higher than the band there. Near Γ they part by 2αk, with a linear coefficient α of 0.06 eV Å along [0 1 0], under 0.05 roughly along [0 0 1], and next to nothing at right angles to both. The spins circle round the point at right angles to k, in Rashba's pattern. Their component along any one axis makes up at most 75% of their squared length, with each direction of k weighted by its splitting squared. Rashba's pattern makes up 91% of the spins' squared length, with the same weights.", "Spins at the conduction edge: the band's two branches lie 194 meV apart. The edge lies 0.179 Å⁻¹ from Γ, where time reversal makes them meet, and 98 meV lower than the band there. Near Γ they part by 2αk, with a linear coefficient α of 1.33 eV Å along [0 1 0], 0.87 along [3 0 1], and next to nothing at right angles to both. The spins mix Rashba's pattern with Dresselhaus's. Their component along any one axis makes up at most 89% of their squared length, with each direction of k weighted by its splitting squared. But the spin–orbit field that splits the branches keeps less to one axis than the spins do, since they follow it more fully along some axes than along others. The field's share, which is the largest α² over the sum of α² along α's three principal axes, is 70%, and counts as the overall share. Rashba's pattern makes up 80% of the spins' squared length, with the same weights.", "The remaining notes are on the crystal's structure and ground state.", "The ground state's band edges weren't searched for again with spin–orbit coupling, so its gap with that may be too wide.", "Without spin–orbit coupling, a wide gap in r²SCAN of an oxide of Bi is typically within about 10% of the measured edge of absorption."]}, "run_times": {"this_property": ["r²SCAN+SOC single point with band energies (34 atoms, 24 k-points, with a search for the band edges over many further k-points): 2.5 min on 16 vCPUs (AMD EPYC)."]}}